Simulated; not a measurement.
{"formula": "Pd3Bi2S2", "space_group": "C2/m", "property": "vacancy", "of": {"defect": "S vacancy", "charge": 0}, "method": {"name": "r²SCAN supercell, relaxed in a fixed cell", "program": "dft", "known_error": "In 25 pure metals the vacancy's energy was 0.3 eV from the measured one on average and up to 1.1 eV off; no alloy or metallic compound was checked, and of magnetic compounds only two oxides, whose O vacancies were 0.3 and 0.9 eV too high."}, "notes": ["It is in a supercell of 56 atoms that repeats every 11.8 Å.", "In the compound the chemical potential of S is at most its element's, and wherever it is lower, the vacancy costs less by as much.", "The values leave out spin–orbit coupling.", "The remaining notes are on the crystal's structure and ground state.", "A real form can lie above another if it is made at high pressure or temperature. DFT can also misrank two forms, as r²SCAN puts rutile above anatase, and hcp Co above bcc."], "caution": "The crystal's structure or ground state is in some doubt; see the notes after the results.", "values": {"formation_energy_with_its_atom_put_in_its_element_eV": 1.58, "the_same_with_no_atom_moved_eV": 2.03, "element_as": "orthorhombic S₈ (space group Fddd)", "change_of_net_moment_muB": 0.0}, "structure": {"cell": {"a": 11.916, "b": 8.387, "c": 8.335, "beta": 134.25}, "sites": [["Pd", "4e", 0.25, 0.25, 0], ["Pd", "4g", 0, 0.2227, 0], ["Pd", "4i", 0.4728, 0, 0.6948], ["Bi", "4i", 0.2474, 0, 0.2366], ["Bi", "4i", 0.2802, 0, 0.783], ["S", "8j", 0.0225, 0.2206, 0.3032]], "relaxed_in": "r²SCAN", "starting_structure": "a calculated one from the Materials Project"}, "ground_state": {"method": "r²SCAN", "program": "dft", "energy_above_hull_meV_per_atom": 11, "magnetic_order": "none"}, "notes_on_the_results": {"notes": ["Relaxing moves the nearest atoms: 3 Pd by 0.03 Å outwards on average.", "A learned potential (PET-OMat) gave DFT its first guess, and found no other low minimum by pushing the atoms around this vacancy.", "The remaining notes are on the crystal's structure and ground state.", "The crystal lies 11 meV per atom above another structure of this formula, one from the Materials Project in space group I2_13."]}, "run_times": {"this_property": ["The learned potential PET-OMat, relaxations of a supercell with a vacancy (55 atoms, 1 defect position): 33 s on 16 vCPUs (Intel Xeon).", "r²SCAN relaxation in a fixed cell, 2 runs (16 k-points, 4 steps): 85 s (56 atoms) and 1.7 min (55 atoms) on 16 vCPUs (Intel Xeon).", "r²SCAN single point, 6 runs: from 26 s (14 atoms, 500 k-points) to 8.2 min (55 atoms, 5×5×5 k-mesh) on 16 vCPUs (Intel Xeon), summing to 19 min.", "r²SCAN single point (14 atoms, 4×4×4 k-mesh): 21 s on 4 vCPUs (Intel Xeon).", "Together these used 6.0 vCPU-hours.", "Its runs, timed or not, include those on the perfect crystal, but not any shared ones behind its element's energy."]}}